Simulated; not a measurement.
{"formula": "CoPdSb2", "space_group": "P-3m1", "property": "surface energy and work function", "of": {"face": "(1 0 -1 0)", "termination": "Sb, with CoPd at 1.14 Å beneath it as cut"}, "method": {"name": "r²SCAN on a slab", "program": "dft", "known_error": "In our r²SCAN tests on four faces of Fe and Ni, work functions were 0.25 to 1.0 eV too low, and Fe's mean surface energy matched measurement; other magnets' are untested."}, "notes": ["The slab was started in the crystal's magnetic order, and no other was tried at the face.", "The surface stress is rough: in our test on one face of a metal, it went from 0.8 to 1.9 N/m with the mesh and the thickness.", "The moments are sizes, for each element's outermost atoms, however deep those lie. Each is within a sphere whose radius is about 0.4 of its atom's shortest bond, so a change in that bond at the face changes the value by that alone.", "The cut breaks 9.3 Co–Sb (2.58 Å) and 9.3 Pd–Sb (2.76 Å) bonds per nm², for the two new faces together.", "The slab is bare and stoichiometric. A learned potential (PET-OMat) chose its cut and starting positions, from which r²SCAN relaxed it. A reconstruction may have been missed, and no other thickness was tried.", "The values leave out spin–orbit coupling.", "The remaining notes are on the crystal's structure and ground state.", "r²SCAN puts the magnetic metals Cr, Fe and Co too low in energy beside many of their compounds, so one that has been made can seem unstable, most of all where that element is among its competing phases."], "caution": "The crystal's structure or ground state is in some doubt; see the notes after the results.", "values": {"surface_energy_J_per_m2": 0.91, "work_function_eV": 4.78, "tensile_surface_stress_averaged_over_directions_N_per_m": 0.4, "outer_atoms_move_out_from_slab_middle_A": {"Sb": -0.09}, "moment_within_spheres_of_topmost_atoms_μB": {"Co": 0.71}, "their_moment_within_spheres_in_the_crystal_μB": {"Co": 0.58}}, "structure": {"cell": {"a": 3.979, "c": 5.405}, "sites": [["Co", "1a", 0, 0, 0], ["Pd", "1b", 0, 0, 0.5], ["Sb", "2d", "1/3", "2/3", 0.217]], "relaxed_in": "r²SCAN", "starting_structure": "a calculated one, made by putting other elements into a structure from the Materials Project or the Crystallography Open Database and relaxing it with the learned potential PET-OMat", "slab": {"atoms": 16, "thickness_A": 13.8, "surface_cell": {"a": 3.99, "b": 5.41, "gamma": 90.0}}}, "ground_state": {"method": "r²SCAN", "program": "dft", "energy_above_hull_meV_per_atom": 42, "magnetic_order": "antiferromagnetic"}, "notes_on_the_results": {"notes": ["The remaining notes are on the crystal's structure and ground state.", "DFT often gives a metal weak moments that the real one lacks, so this one's may not be real.", "In its magnetic order, a distortion strains the crystal by up to 0.3%, which is averaged out in the structure that is given."]}, "run_times": {"this_property": ["The learned potential PET-OMat, first guess at the structure, which DFT may not use (8 atoms): 8 s on 4 vCPUs (Intel Xeon).", "The learned potential PET-OMat, screening and relaxations of candidate slabs, 3 runs (at most 96 atoms): from 24 s (1 face) to 2.0 min (12 faces) on 16 vCPUs, summing to 4.1 min.", "r²SCAN relaxation in a fixed cell, 5 runs (spin-polarised, cell with vacuum): from 53 s (16 atoms, 60 k-points, 6 steps) to 6.8 min (32 atoms, 30 k-points, 5 steps) on 16 vCPUs, summing to 15 min.", "r²SCAN single point, 8 runs (spin-polarised): from 60 s (8 atoms, 1,344 k-points) to 5.0 min (32 atoms, 63 k-points, cell with vacuum) on 16 vCPUs, summing to 18 min.", "Together these used 9.9 vCPU-hours.", "These runs were for 5 cuts of its faces together."]}}